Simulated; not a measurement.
{"material": "amorphous SiO₂/largely crystalline HfO₂ with an oxide layer of 50% Ag and 50% Sr, at 10.9×10¹⁴ cations/cm²", "family": "thinner and thicker dipole layers between amorphous silica and largely crystalline hafnia", "design": {"dopant": "Ag", "codopant": "Sr", "share": 50, "cations": 12}, "added_cations_1e14_per_cm2": {"Ag": 5.44, "Sr": 5.44}, "method": "Learned potentials made this structure. NEP89 quenched the two films, and PET-MAD relaxed them, and then, with every mass set to 25 u, melted the middle of the stack at 5000 K, held it at 3200 K for 4.5 ps, cooled it to 1400 K in 9 ps and then to 100 K, and relaxed it. r²SCAN at 500 eV (PAW, Γ point, dipole correction) then relaxed it for up to 12 steps, towards 0.12 eV/Å. Atoms tagged 0 stayed where the potentials put them, and those tagged 2 moved as one body. The undoped stacks' and crystalline oxides' values were calculated beforehand in the DFT code, with the same PAW files. A threshold shift is the vacuum step of a blank, which is the same stack with a layer of HfO₂, less this stack's. The blank's layer has as many cations as this one. What HSE06 adds to the blank is taken from a blank with eight. No cell was tested for whether bonds still join the silica to the hafnia.", "check_against_measurements": "At this dose the method failed its check. With La, Al and Y, mean shifts from the blank were 0.37 V off, where predicting no shift gives 0.29, though the three came out in the measured order. From the stack with no layer, which wasn't the check's zero, they were 0.20 V off. The measured values were interpolated or scaled from other doses, and the other elements and quantities are unchecked at this one. No measured shift was compared for Ag. Measured with Sr alone, in other stacks: the most negative of five caps of unknown dose (Kirsch et al., Applied Physics Letters, 2008), whose shifts were 0.25 to 0.6 V in size (Sivasubramani et al., VLSI Symposium 2007).", "limits": "There is no silicon channel, gate metal or fixed charge, and the layer was put at the interface by hand. The potentials have no explicit long-range electrostatics. PET-MAD's energies favour large dipoles more than r²SCAN's do, so it probably exaggerates differences between layers. The slab's free faces can set its gap. The melt's height is fixed by an assumed volume for each oxide, which the added thickness mostly repeats.", "note": "This is one small glass. Its step scatters from glass to glass by 0.6 to 1.2 V, depending on the layer, so only the mean of many is a prediction. A state's shares are as the DFT code divides it among the atoms, and another division would give other shares.", "zero_of_the_shifts": "The blank only adds HfO₂ to HfO₂, which should shift nothing, yet its vacuum step lies 0.41 ± 0.05 V from that of the stack with no layer, for an unknown cause. So the zero of these shifts is unsure by about that much, and those from the blank were mostly more negative than the measured ones.", "threshold_shift_of_all_cells_V": {"mean": -1.502, "standard_error": 0.084, "cells": 121, "mean_from_the_stack_with_no_layer": -1.075}, "r2SCAN": {"vacuum_step_hafnia_less_silica_eV": 1.251, "slab_gap_eV": 1.301, "highest_filled_state_shares": {"Si": 0.01, "O": 0.44, "Hf": 0.01, "Ag": 0.52, "Sr": 0.01}, "lowest_empty_state_shares": {"Si": 0.08, "O": 0.44, "Hf": 0.0, "Ag": 0.48, "Sr": 0.0}, "threshold_shift_V": -3.366, "largest_force_left_eV_per_angstrom": 0.09, "dopants": {"Ag": {"effective_coordination_number": 2.65, "oxygen_bond_angstrom": 2.205, "share_of_its_oxygens_on_Si": 0.87, "share_of_its_oxygens_on_Hf": 0.13}, "Sr": {"effective_coordination_number": 4.89, "oxygen_bond_angstrom": 2.483, "share_of_its_oxygens_on_Si": 0.4, "share_of_its_oxygens_on_Hf": 0.64}}, "Si_O_Si_bridges": 43, "oxygens_on_one_Si": 10, "O_O_bonds": 0}, "structure_from_the_learned_potentials": {"cell_angstrom": [10.5, 10.5, 30.0], "elements": "Si O Si O Si O Si Si O O O Si O Si O O O Si O O O O Si O Si O O O O Si O O O O O O Si Si Si Si Si O O O O O Si O O O O O O O O O Si O O O Si Si O O O Si O Si O O Si Si O O Hf Hf O O Hf O Hf O O O O Hf Hf O Hf O Hf O O Hf O O O O O Hf O Hf O O O O Hf O O O O Hf O O Hf O O Hf Hf O O Hf O Hf Hf O Hf O O O Hf O O O Hf O O O O O O Hf Hf O Ag Sr Sr O Sr O Sr Ag O O Ag O Sr O Ag O Sr Ag O Ag O", "tags": "010100001111110111111101100110010010111010000111100000100001010011010010121221122121122112221112211121211111221211112211122212121221221222121222111111111111111111111", "positions_angstrom": [[3.743, 9.258, 7.25], [5.466, 8.435, 17.239], [0.996, 9.025, 6.408], [2.172, 0.449, 12.772], [5.669, 6.847, 7.416], [3.729, 0.395, 7.463], [1.188, 6.043, 6.089], [9.689, 3.949, 5.857], [5.324, 9.411, 14.634], [2.598, 7.03, 12.625], [8.862, 4.743, 11.984], [8.714, 1.256, 9.353], [1.492, 7.459, 10.2], [1.332, 3.734, 10.517], [6.398, 7.084, 8.841], [8.282, 6.889, 13.616], [2.392, 4.927, 14.347], [8.899, 6.353, 12.219], [0.03, 4.381, 9.84], [8.806, 10.431, 10.237], [4.557, 3.677, 10.925], [1.14, 2.292, 11.269], [3.985, 4.706, 6.21], [6.686, 0.283, 16.341], [3.438, 5.971, 13.678], [5.349, 4.508, 5.284], [6.988, 3.467, 7.118], [8.58, 2.548, 10.388], [4.024, 7.001, 14.724], [10.188, 5.199, 8.523], [9.614, 4.097, 7.485], [7.5, 8.287, 15.682], [8.946, 6.193, 8.808], [3.477, 3.138, 6.449], [1.777, 4.968, 11.481], [4.702, 2.614, 8.53], [5.116, 3.718, 12.443], [8.871, 7.986, 14.813], [3.838, 2.743, 9.86], [4.295, 1.884, 7.146], [7.833, 3.775, 11.137], [2.595, 9.152, 6.1], [4.532, 5.652, 7.46], [8.241, 4.316, 5.152], [0.747, 9.041, 8.019], [2.46, 3.484, 9.398], [1.455, 6.574, 11.561], [7.915, 7.008, 11.048], [10.448, 6.802, 12.138], [8.18, 1.117, 6.114], [0.695, 7.567, 5.742], [9.844, 1.242, 8.123], [0.072, 10.287, 5.92], [0.232, 5.026, 5.271], [3.465, 1.315, 10.529], [2.716, 5.594, 5.685], [6.854, 4.629, 5.967], [5.634, 1.477, 6.333], [7.288, 1.22, 8.525], [9.671, 7.044, 15.867], [9.772, 1.103, 6.472], [6.167, 9.281, 16.019], [5.046, 8.304, 6.913], [3.22, 8.6, 8.643], [7.124, 4.728, 10.002], [7.576, 6.227, 9.641], [6.85, 6.189, 6.476], [1.728, 8.824, 9.315], [0.929, 5.877, 7.7], [10.278, 2.436, 5.673], [2.067, 0.85, 11.25], [7.044, 1.832, 7.028], [4.225, 1.351, 21.219], [3.063, 3.127, 22.835], [5.449, 1.381, 19.626], [1.815, 6.619, 24.422], [5.918, 4.873, 24.846], [9.218, 10.462, 19.08], [2.765, 10.072, 20.732], [0.668, 4.87, 24.848], [1.815, 3.121, 24.422], [1.702, 1.383, 21.033], [8.313, 3.12, 22.836], [6.673, 6.652, 19.135], [4.169, 3.07, 19.253], [9.726, 8.369, 23.317], [7.065, 3.121, 24.422], [4.72, 5.256, 12.91], [2.793, 3.13, 20.755], [0.67, 8.37, 24.842], [4.477, 8.373, 23.317], [5.592, 10.123, 23.032], [4.192, 4.844, 21.141], [5.426, 4.814, 19.411], [1.555, 6.209, 18.889], [0.67, 1.371, 24.845], [8.312, 6.624, 22.835], [9.473, 1.408, 21.197], [9.267, 6.204, 18.989], [5.535, 8.368, 19.434], [3.111, 4.874, 24.794], [8.13, 6.616, 20.675], [0.341, 6.618, 23.032], [0.552, 1.227, 17.359], [4.287, 8.564, 21.082], [1.63, 4.871, 21.082], [8.086, 10.092, 20.707], [9.394, 8.335, 21.09], [0.343, 3.121, 23.031], [3.061, 10.12, 22.834], [3.268, 1.381, 16.039], [9.728, 4.869, 23.319], [1.415, 3.144, 19.213], [6.53, 10.178, 19.218], [0.257, 1.415, 19.531], [6.943, 8.345, 20.889], [8.362, 1.375, 24.793], [1.814, 10.12, 24.419], [2.345, 0.263, 17.424], [2.184, 9.021, 16.608], [6.951, 4.816, 20.814], [9.728, 1.372, 23.318], [5.919, 1.371, 24.847], [7.063, 6.622, 24.421], [8.051, 3.085, 20.692], [3.112, 8.371, 24.792], [2.729, 6.582, 20.68], [3.111, 1.373, 24.787], [5.342, 4.952, 17.357], [8.359, 4.872, 24.79], [4.477, 4.872, 23.318], [9.468, 4.847, 21.2], [8.362, 8.372, 24.794], [8.311, 10.123, 22.836], [0.239, 4.794, 19.578], [5.591, 3.122, 23.033], [3.062, 6.622, 22.835], [5.92, 8.374, 24.844], [6.694, 2.94, 19.023], [0.339, 10.12, 23.032], [1.412, 10.25, 19.209], [4.479, 1.371, 23.316], [7.065, 10.122, 24.423], [5.591, 6.623, 23.03], [0.758, 5.99, 15.11], [7.543, 6.115, 17.052], [2.962, 9.224, 14.314], [4.197, 6.666, 19.282], [3.429, 6.734, 17.049], [3.907, 10.479, 18.956], [0.158, 8.271, 18.787], [7.113, 9.199, 9.614], [6.72, 3.413, 12.254], [6.935, 1.374, 21.038], [9.19, 9.89, 12.23], [9.578, 9.231, 14.154], [2.232, 2.48, 14.238], [1.763, 8.292, 20.775], [5.617, 1.444, 14.823], [4.484, 2.679, 13.453], [8.486, 1.415, 17.314], [4.393, 3.132, 16.726], [1.547, 10.113, 10.296], [5.978, 7.634, 13.4], [9.386, 3.099, 19.119]]}, "structure_after_r2SCAN": {"cell_angstrom": [10.5, 10.5, 30.0], "elements": "Si O Si O Si O Si Si O O O Si O Si O O O Si O O O O Si O Si O O O O Si O O O O O O Si Si Si Si Si O O O O O Si O O O O O O O O O Si O O O Si Si O O O Si O Si O O Si Si O O Hf Hf O O Hf O Hf O O O O Hf Hf O Hf O Hf O O Hf O O O O O Hf O Hf O O O O Hf O O O O Hf O O Hf O O Hf Hf O O Hf O Hf Hf O Hf O O O Hf O O O Hf O O O O O O Hf Hf O Ag Sr Sr O Sr O Sr Ag O O Ag O Sr O Ag O Sr Ag O Ag O", "tags": "010100001111110111111101100110010010111010000111100000100001010011010010121221122121122112221112211121211111221211112211122212121221221222121222111111111111111111111", "positions_angstrom": [[3.743, 9.258, 7.25], [5.989, 8.694, 17.274], [0.996, 9.025, 6.408], [2.18, 0.485, 12.805], [5.669, 6.847, 7.416], [3.729, 0.395, 7.463], [1.188, 6.043, 6.089], [9.689, 3.949, 5.857], [5.529, 9.432, 14.702], [2.656, 6.961, 12.587], [8.796, 4.722, 12.011], [8.714, 1.266, 9.355], [1.531, 7.439, 10.176], [1.326, 3.695, 10.478], [6.398, 7.084, 8.841], [8.446, 6.94, 13.611], [2.46, 4.814, 14.253], [8.937, 6.33, 12.204], [0.02, 4.376, 9.832], [8.82, 10.444, 10.234], [4.509, 3.705, 10.888], [1.097, 2.246, 11.181], [3.985, 4.706, 6.21], [7.112, 0.494, 16.153], [3.488, 5.902, 13.651], [5.349, 4.508, 5.284], [6.988, 3.467, 7.118], [8.586, 2.56, 10.364], [4.041, 6.945, 14.711], [10.188, 5.199, 8.523], [9.614, 4.097, 7.485], [7.893, 8.533, 15.554], [8.946, 6.193, 8.808], [3.477, 3.138, 6.449], [1.832, 4.926, 11.399], [4.702, 2.614, 8.53], [5.071, 3.655, 12.416], [9.202, 8.043, 14.715], [3.812, 2.738, 9.849], [4.295, 1.884, 7.146], [7.8, 3.755, 11.13], [2.595, 9.152, 6.1], [4.532, 5.652, 7.46], [8.241, 4.316, 5.152], [0.747, 9.041, 8.019], [2.428, 3.434, 9.327], [1.512, 6.521, 11.526], [7.933, 6.993, 11.047], [10.488, 6.708, 12.041], [8.18, 1.117, 6.114], [0.695, 7.567, 5.742], [9.844, 1.242, 8.123], [0.072, 10.287, 5.92], [0.232, 5.026, 5.271], [3.461, 1.308, 10.52], [2.716, 5.594, 5.685], [6.854, 4.629, 5.967], [5.634, 1.477, 6.333], [7.288, 1.22, 8.525], [9.95, 7.104, 15.796], [9.772, 1.103, 6.472], [6.547, 9.494, 15.963], [5.046, 8.304, 6.913], [3.22, 8.6, 8.643], [7.117, 4.722, 9.982], [7.577, 6.219, 9.652], [6.85, 6.189, 6.476], [1.734, 8.822, 9.332], [0.929, 5.877, 7.7], [10.278, 2.436, 5.673], [2.073, 0.86, 11.282], [7.044, 1.832, 7.028], [4.68, 1.693, 21.246], [3.544, 3.492, 22.862], [5.936, 1.734, 19.691], [2.295, 6.984, 24.449], [6.398, 5.238, 24.873], [9.739, 10.828, 19.088], [3.246, 10.432, 20.781], [1.149, 5.235, 24.875], [2.296, 3.486, 24.449], [2.164, 1.753, 21.023], [8.794, 3.485, 22.863], [7.12, 7.023, 19.233], [4.675, 3.428, 19.32], [10.207, 8.734, 23.345], [7.546, 3.486, 24.449], [4.783, 5.204, 12.904], [3.26, 3.493, 20.787], [1.151, 8.735, 24.869], [4.958, 8.738, 23.344], [6.073, 10.488, 23.059], [4.653, 5.222, 21.171], [5.886, 5.199, 19.491], [2.027, 6.581, 18.91], [1.151, 1.736, 24.872], [8.792, 6.989, 22.862], [9.972, 1.78, 21.187], [9.721, 6.58, 19.03], [5.998, 8.77, 19.484], [3.592, 5.24, 24.821], [8.592, 6.987, 20.723], [0.821, 6.983, 23.059], [1.165, 1.556, 17.196], [4.759, 8.925, 21.128], [2.091, 5.234, 21.101], [8.59, 10.463, 20.738], [9.866, 8.705, 21.1], [0.823, 3.486, 23.059], [3.542, 10.486, 22.861], [3.888, 1.734, 16.225], [10.208, 5.234, 23.346], [1.912, 3.525, 19.202], [7.074, 10.574, 19.187], [0.757, 1.798, 19.51], [7.413, 8.756, 20.919], [8.843, 1.74, 24.82], [2.294, 10.485, 24.446], [2.901, 0.522, 17.459], [2.696, 9.31, 16.576], [7.421, 5.146, 20.835], [10.208, 1.737, 23.345], [6.4, 1.736, 24.874], [7.544, 6.987, 24.448], [8.552, 3.439, 20.717], [3.593, 8.736, 24.819], [3.2, 6.948, 20.734], [3.592, 1.738, 24.814], [5.806, 5.331, 17.409], [8.84, 5.238, 24.817], [4.958, 5.238, 23.346], [9.935, 5.198, 21.21], [8.843, 8.737, 24.821], [8.792, 10.488, 22.864], [0.713, 5.163, 19.594], [6.072, 3.487, 23.06], [3.543, 6.987, 22.862], [6.401, 8.739, 24.872], [7.205, 3.239, 19.021], [0.819, 10.485, 23.059], [1.92, 10.626, 19.199], [4.96, 1.736, 23.343], [7.546, 10.487, 24.45], [6.072, 6.988, 23.058], [0.948, 5.921, 15.123], [7.954, 6.484, 17.166], [3.148, 9.224, 14.243], [4.667, 7.043, 19.334], [3.863, 7.055, 17.132], [4.451, 10.723, 19.016], [0.626, 8.643, 18.908], [7.19, 9.161, 9.675], [6.669, 3.315, 12.179], [7.412, 1.735, 21.085], [9.497, 9.893, 12.145], [10.086, 9.108, 13.955], [2.309, 2.426, 14.65], [2.233, 8.665, 20.808], [5.836, 1.596, 14.742], [4.411, 2.588, 13.362], [8.686, 1.68, 17.469], [4.942, 3.518, 16.737], [1.571, 10.099, 10.315], [6.136, 7.401, 13.828], [9.878, 3.454, 19.108]]}, "run_times": ["melt and quench of 2 cells with the learned potential PET-MAD, 64 runs (165 atoms): 2,866 to 7,043 s each on 4 vCPUs (AMD EPYC, Intel Xeon).", "r²SCAN relaxation, 124 runs (165 atoms): 115 to 1,288 s each on 16 vCPUs (AMD EPYC, Intel Xeon).", "HSE06 single point, 4 runs (165 atoms): 513 to 999 s each on 16 vCPUs (AMD EPYC, Intel Xeon)."]}